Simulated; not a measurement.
{"formula": "KGa(SeO3)2", "space_group": "Pnma", "property": "spin–orbit splittings at the band edges", "method": {"name": "r²SCAN with spin–orbit coupling", "program": "dft", "known_error": "In our tests on 11 semiconductors with no atom heavier than tellurium, r²SCAN's split-off energies were typically 5% under the measured ones (in Carrier and Wei, arXiv:cond-mat/0403409), while its gaps are usually too narrow, and its spin splittings have had only one test against measurement (Sakano et al., arXiv:1205.3005)."}, "notes": ["The bands, and so the gap, were made self-consistent with spin–orbit coupling, with no atom moved.", "The crystal has an inversion, which with time reversal keeps every level twofold, so no band's spins are split.", "The remaining notes are on the crystal's structure and ground state.", "The gap in r²SCAN is typically 20 to 30% too narrow, by our tests."], "structure": {"cell": {"a": 14.98, "b": 5.343, "c": 7.339}, "sites": [["K", "4c", 0.1111, 0.25, 0.0708], ["Ga", "4c", 0.3722, 0.25, 0.1909], ["Se", "4c", 0.0231, 0.25, 0.6155], ["Se", "4c", 0.2253, 0.25, 0.494], ["O", "4c", 0.3371, 0.25, 0.4488], ["O", "4c", 0.4113, 0.25, 0.93], ["O", "8d", 0.0333, 0.003, 0.7608], ["O", "8d", 0.2208, 0.005, 0.6432]], "relaxed_in": "r²SCAN", "starting_structure": "a measured one from the Crystallography Open Database"}, "values": {"r²SCAN_gap_without_the_coupling_eV": 4.15, "r²SCAN_gap_with_the_coupling_eV": 4.14, "valence_top_at": "Γ", "conduction_bottom_at": "Γ", "valence_spin_splitting_meV": 0, "valence_spin_splitting_coefficient_α_eV_Å": 0, "conduction_spin_splitting_meV": 0, "conduction_spin_splitting_coefficient_α_eV_Å": 0}, "ground_state": {"method": "r²SCAN", "program": "dft", "energy_above_hull_meV_per_atom": 0, "magnetic_order": "none"}, "notes_on_the_results": {"notes": ["Without the coupling, neither edge is a threefold level that lies clear of the other bands, so no split-off energy is given."]}, "run_times": {"this_property": ["r²SCAN+SOC single point with band energies (40 atoms, 24 k-points, with a search for the band edges over many further k-points): 42 s on 16 vCPUs (AMD EPYC)."]}}